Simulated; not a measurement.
{"material": "amorphous SiO₂/largely crystalline HfO₂ with an oxide layer of 75% Eu and 25% Ga", "family": "dipole layers between amorphous silica and largely crystalline hafnia", "design": {"dopant": "Ga", "codopant": "Eu", "share": 75}, "added_cations_1e14_per_cm2": {"Eu": 5.44, "Ga": 1.81}, "method": "Learned potentials made this structure. NEP89 quenched the two films, and PET-MAD relaxed them, and then, with every mass set to 25 u, melted the middle of the stack at 5000 K, held it at 3200 K for 4.5 ps, cooled it to 1400 K in 9 ps and then to 100 K, and relaxed it. r²SCAN in VASP at 420 eV (PAW, Γ point, dipole correction) then relaxed it for up to 12 steps, towards 0.12 eV/Å. Atoms tagged 0 stayed where the potentials put them, and those tagged 2 moved as one body. A threshold shift is the vacuum step of a blank, which is the same stack with a layer of HfO₂, less this stack's. The learned potential is poor for open 4f shells, so it melted Y in place of Eu, and only the DFT relaxation tells the two apart. There Eu is trivalent, with its 4f electrons held in the core, so their levels are left out of the gap. Our DFT code has no PAW file of Eu, Gd or Yb with 4f in the core, so VASP calculated these cells. The undoped ones are our DFT code's.", "check_against_measurements": "This method missed its check: for six elements, differences between mean shifts were 0.32 V off, where 0.25 was allowed and predicting no change gives 0.44. That supports a large change's direction, and not its size. The other quantities are unchecked. No measured shift was compared for Eu. No measured shift was compared for Ga.", "limits": "There is no silicon channel, gate metal or fixed charge, and the layer was put at the interface by hand. The potentials have no explicit long-range electrostatics. PET-MAD's energies favour large dipoles more than r²SCAN's do, so it probably exaggerates differences between layers. The slab's free faces can set its gap. The melt's height is fixed by an assumed volume for each oxide, which the added thickness mostly repeats.", "note": "This is one small glass. Its step scatters from glass to glass by 0.6 to 1.2 V, depending on the layer, so only the mean of many is a prediction. A state's shares are of its weight inside VASP's PAW spheres, and another division would give other shares.", "zero_of_the_shifts": "The blank only adds HfO₂ to HfO₂, which should shift nothing, yet its vacuum step lies 0.26 ± 0.05 V from that of the stack with no layer, for an unknown cause. So the zero of these shifts is unsure by about that much, and those from the blank were mostly more negative than the measured ones.", "threshold_shift_of_all_cells_V": {"mean": -0.338, "standard_error": 0.074, "cells": 128, "mean_from_the_stack_with_no_layer": -0.073}, "r2SCAN": {"vacuum_step_hafnia_less_silica_eV": -1.06, "slab_gap_eV": 3.827, "highest_filled_state_shares": {"Si": 0.01, "O": 0.9, "Hf": 0.0, "Eu": 0.05, "Ga": 0.04}, "lowest_empty_state_shares": {"Si": 0.0, "O": 0.15, "Hf": 0.84, "Eu": 0.01, "Ga": 0.0}, "threshold_shift_V": -0.961, "largest_force_left_eV_per_angstrom": 0.323, "dopants": {"Eu": {"effective_coordination_number": 4.54, "oxygen_bond_angstrom": 2.278, "share_of_its_oxygens_on_Si": 0.5, "share_of_its_oxygens_on_Hf": 0.42}, "Ga": {"effective_coordination_number": 3.61, "oxygen_bond_angstrom": 1.847, "share_of_its_oxygens_on_Si": 0.25, "share_of_its_oxygens_on_Hf": 0.38}}, "Si_O_Si_bridges": 42, "oxygens_on_one_Si": 12, "O_O_bonds": 0}, "structure_from_the_learned_potentials": {"cell_angstrom": [10.5, 10.5, 29.0], "elements": "Si O O Si O O Si O O O O O O O O O O O Si Si O Si O O O O Si Si O O Si O O Si Si O Si O Si Si O O O O Si Si O O O O O O O Si Si O O O Si Si Si O O Si O O O Si O O O Si O Hf Hf O Hf O O O Hf O O Hf O O O O O O Hf Hf Hf O O O O Hf O Hf Hf O O Hf Hf O O Hf O Hf Hf O Hf O Hf O Hf O O O O O Hf O O Hf O O O Hf O O O O O O O O O O O Hf O Hf Eu O O O O Eu Eu Ga Eu O O Ga Eu O O Eu O O O O", "tags": "11011001011100100110111101100100010001010000011110010010001101101000101011122212211221222112121122221112122112222112111122112212112121122122111211111111111111111111", "positions_angstrom": [[2.812, 9.282, 11.046], [3.392, 6.657, 9.802], [6.627, 9.704, 5.404], [9.843, 1.102, 11.144], [7.918, 6.522, 11.951], [6.718, 4.893, 7.598], [4.509, 2.993, 8.311], [5.882, 2.895, 9.164], [7.6, 8.615, 7.696], [10.417, 5.62, 18.195], [5.361, 6.1, 11.493], [7.21, 9.749, 10.216], [5.556, 5.339, 5.261], [1.045, 4.351, 5.922], [3.87, 9.899, 9.948], [8.348, 3.036, 8.261], [1.243, 9.675, 5.535], [7.37, 4.718, 10.202], [1.239, 5.167, 12.21], [0.204, 8.68, 6.311], [3.527, 8.077, 11.864], [7.269, 10.317, 11.793], [2.597, 10.424, 12.229], [0.435, 6.506, 12.476], [4.457, 6.346, 7.38], [8.278, 1.234, 11.636], [3.842, 6.58, 11.346], [7.862, 9.688, 6.481], [9.864, 2.401, 6.224], [1.148, 4.668, 10.636], [4.021, 10.445, 8.421], [7.293, 3.114, 5.813], [2.915, 6.08, 5.288], [1.183, 3.156, 9.967], [3.371, 5.82, 8.443], [4.822, 3.277, 6.732], [7.117, 3.914, 8.842], [10.085, 0.089, 9.908], [1.555, 5.878, 6.177], [6.884, 6.155, 10.856], [3.652, 4.265, 8.86], [3.831, 10.454, 5.3], [1.917, 5.953, 7.758], [3.85, 1.557, 8.51], [6.113, 4.17, 6.259], [1.303, 10.468, 13.355], [6.769, 7.207, 9.634], [0.992, 4.082, 13.375], [5.846, 0.474, 12.161], [1.891, 1.73, 6.153], [5.171, 9.845, 7.439], [2.452, 2.384, 10.577], [8.015, 0.734, 6.969], [0.844, 2.901, 6.658], [4.255, 5.658, 16.146], [9.223, 9.119, 5.803], [2.683, 10.059, 7.585], [0.941, 3.118, 8.271], [0.05, 9.093, 9.497], [7.709, 8.48, 9.332], [2.395, 0.167, 6.098], [3.023, 5.489, 12.297], [5.134, 5.583, 17.626], [8.362, 2.306, 6.79], [1.418, 8.832, 10.353], [4.749, 7.971, 5.381], [0.517, 7.113, 5.92], [4.431, 6.442, 5.766], [9.264, 8.148, 9.788], [0.293, 8.938, 7.918], [10.293, 2.544, 10.625], [5.069, 9.499, 5.84], [2.746, 5.619, 18.405], [6.466, 2.181, 19.618], [8.97, 0.395, 18.5], [3.675, 9.115, 21.92], [4.792, 7.366, 22.209], [6.157, 0.364, 23.681], [2.289, 7.506, 19.913], [3.673, 5.62, 21.92], [4.79, 0.365, 22.206], [1.143, 9.0, 13.992], [7.928, 5.39, 17.665], [7.456, 9.109, 23.309], [3.675, 2.117, 21.918], [10.278, 7.374, 20.028], [8.925, 5.612, 21.921], [6.201, 2.109, 21.722], [8.6, 0.359, 23.731], [5.064, 0.448, 20.017], [9.203, 7.211, 18.02], [2.207, 9.114, 23.313], [1.216, 5.612, 19.703], [3.351, 3.867, 23.733], [5.131, 2.094, 18.02], [5.075, 3.939, 19.912], [8.6, 3.858, 23.73], [4.789, 3.868, 22.206], [8.604, 7.361, 23.737], [7.452, 2.109, 23.307], [3.758, 0.38, 18.333], [10.054, 9.133, 18.097], [7.381, 9.881, 17.674], [2.204, 2.116, 23.308], [3.681, 7.439, 18.473], [0.908, 3.866, 23.682], [8.926, 9.109, 21.92], [1.038, 9.106, 19.595], [9.941, 3.836, 16.316], [10.044, 7.361, 22.212], [10.04, 3.861, 22.207], [0.955, 9.104, 21.729], [7.455, 5.61, 23.309], [10.314, 1.938, 18.159], [6.442, 9.208, 19.529], [3.356, 7.368, 23.739], [1.198, 2.043, 19.628], [7.538, 7.441, 19.236], [7.615, 0.41, 19.996], [4.899, 9.095, 18.3], [6.203, 9.107, 21.725], [6.163, 7.361, 23.683], [3.662, 3.772, 18.365], [2.297, 0.294, 19.79], [6.158, 3.864, 23.681], [2.204, 5.616, 23.312], [2.541, 2.098, 17.961], [0.951, 2.109, 21.725], [7.791, 2.076, 17.946], [9.204, 3.754, 18.251], [6.202, 5.611, 21.724], [2.362, 9.116, 17.849], [0.952, 5.61, 21.727], [10.317, 3.812, 20.024], [9.284, 7.065, 15.976], [3.35, 0.367, 23.731], [8.924, 2.108, 21.917], [5.621, 3.523, 12.38], [0.913, 7.36, 23.688], [0.909, 0.366, 23.682], [10.292, 0.306, 20.116], [6.479, 5.595, 19.33], [5.093, 7.172, 19.981], [10.04, 0.36, 22.207], [7.597, 3.199, 13.162], [3.58, 7.158, 16.31], [3.318, 4.302, 16.305], [4.974, 5.548, 14.719], [8.291, 5.083, 14.102], [1.715, 3.048, 15.073], [4.141, 1.827, 11.914], [4.416, 4.412, 13.413], [2.652, 9.221, 15.658], [0.112, 0.616, 12.491], [8.019, 9.29, 12.777], [8.924, 5.242, 15.743], [9.161, 7.373, 13.36], [1.728, 0.859, 14.644], [2.317, 3.747, 19.893], [6.306, 0.997, 16.335], [7.091, 2.105, 14.829], [3.453, 2.897, 13.756], [4.157, 0.155, 16.296], [7.597, 3.925, 19.725]]}, "structure_after_r2SCAN": {"cell_angstrom": [10.5, 10.5, 29.0], "elements": "Si O O Si O O Si O O O O O O O O O O O Si Si O Si O O O O Si Si O O Si O O Si Si O Si O Si Si O O O O Si Si O O O O O O O Si Si O O O Si Si Si O O Si O O O Si O O O Si O Hf Hf O Hf O O O Hf O O Hf O O O O O O Hf Hf Hf O O O O Hf O Hf Hf O O Hf Hf O O Hf O Hf Hf O Hf O Hf O Hf O O O O O Hf O O Hf O O O Hf O O O O O O O O O O O Hf O Hf Eu O O O O Eu Eu Ga Eu O O Ga Eu O O Eu O O O O", "tags": "11011001011100100110111101100100010001010000011110010010001101101000101011122212211221222112121122221112122112222112111122112212112121122122111211111111111111111111", "positions_angstrom": [[2.76, 9.188, 11.009], [3.372, 6.701, 9.776], [6.627, 9.704, 5.404], [9.73, 1.134, 10.989], [7.806, 6.871, 11.778], [6.718, 4.893, 7.598], [4.509, 2.993, 8.311], [5.893, 2.883, 9.14], [7.6, 8.615, 7.696], [10.69, 5.401, 17.478], [5.348, 6.044, 11.364], [7.119, 9.602, 10.259], [5.556, 5.339, 5.261], [1.045, 4.351, 5.922], [3.841, 9.882, 9.955], [8.348, 3.036, 8.261], [1.243, 9.675, 5.535], [7.411, 4.722, 10.214], [1.296, 5.096, 12.072], [0.204, 8.68, 6.311], [3.505, 8.02, 11.889], [7.248, 10.255, 11.792], [2.486, 10.313, 12.176], [0.613, 6.494, 12.274], [4.457, 6.346, 7.38], [8.145, 1.179, 11.39], [3.838, 6.532, 11.306], [7.862, 9.688, 6.481], [9.864, 2.401, 6.224], [1.188, 4.62, 10.504], [4.021, 10.445, 8.421], [7.293, 3.114, 5.813], [2.915, 6.08, 5.288], [1.077, 3.102, 9.918], [3.371, 5.82, 8.443], [4.822, 3.277, 6.732], [7.117, 3.914, 8.842], [10.09, 0.098, 9.813], [1.555, 5.878, 6.177], [6.859, 6.204, 10.761], [3.652, 4.265, 8.86], [3.831, 10.454, 5.3], [1.917, 5.953, 7.758], [3.85, 1.557, 8.51], [6.113, 4.17, 6.259], [1.094, 10.425, 13.172], [6.725, 7.116, 9.439], [1.01, 3.986, 13.175], [5.807, 0.244, 12.288], [1.891, 1.73, 6.153], [5.171, 9.845, 7.439], [2.233, 2.173, 10.484], [8.015, 0.734, 6.969], [0.844, 2.901, 6.658], [4.591, 5.464, 15.552], [9.223, 9.119, 5.803], [2.683, 10.059, 7.585], [0.941, 3.118, 8.271], [0.021, 9.075, 9.473], [7.674, 8.41, 9.313], [2.395, 0.167, 6.098], [3.054, 5.383, 12.184], [5.452, 5.386, 16.993], [8.362, 2.306, 6.79], [1.38, 8.76, 10.312], [4.749, 7.971, 5.381], [0.517, 7.113, 5.92], [4.431, 6.442, 5.766], [9.239, 8.142, 9.778], [0.293, 8.938, 7.918], [10.091, 2.626, 10.523], [5.069, 9.499, 5.84], [3.068, 5.42, 17.748], [6.707, 1.923, 18.853], [9.223, 0.176, 17.76], [3.933, 8.898, 21.148], [5.051, 7.149, 21.437], [6.416, 0.146, 22.91], [2.52, 7.311, 19.181], [3.932, 5.403, 21.149], [5.048, 0.148, 21.435], [0.826, 8.909, 13.612], [8.176, 5.191, 17.043], [7.714, 8.892, 22.538], [3.933, 1.9, 21.147], [10.537, 7.157, 19.3], [9.184, 5.395, 21.149], [6.46, 1.892, 20.951], [8.858, 0.142, 22.96], [5.319, 0.23, 19.258], [9.458, 7.006, 17.424], [2.466, 8.896, 22.542], [1.494, 5.403, 18.954], [3.609, 3.65, 22.961], [5.378, 1.828, 17.262], [5.332, 3.691, 19.196], [8.858, 3.64, 22.959], [5.048, 3.651, 21.435], [8.863, 7.144, 22.966], [7.711, 1.891, 22.536], [4.011, 0.178, 17.549], [10.306, 8.916, 17.407], [7.65, 9.629, 16.97], [2.463, 1.898, 22.537], [3.936, 7.26, 17.783], [1.167, 3.649, 22.911], [9.185, 8.892, 21.148], [1.308, 8.915, 18.84], [10.053, 3.629, 15.68], [10.302, 7.144, 21.44], [10.298, 3.643, 21.436], [1.214, 8.887, 20.958], [7.714, 5.393, 22.538], [10.582, 1.732, 17.4], [6.694, 9.002, 18.774], [3.615, 7.151, 22.968], [1.45, 1.831, 18.872], [7.778, 7.228, 18.585], [7.877, 0.174, 19.261], [5.149, 8.903, 17.546], [6.462, 8.89, 20.954], [6.421, 7.144, 22.911], [3.945, 3.554, 17.678], [2.552, 0.095, 18.995], [6.417, 3.647, 22.909], [2.463, 5.399, 22.541], [2.785, 1.928, 17.202], [1.21, 1.892, 20.953], [8.058, 1.842, 17.257], [9.395, 3.502, 17.598], [6.461, 5.394, 20.953], [2.617, 8.877, 17.12], [1.211, 5.392, 20.955], [10.567, 3.579, 19.293], [9.491, 6.907, 15.427], [3.609, 0.15, 22.96], [9.183, 1.891, 21.145], [5.547, 3.336, 11.886], [1.172, 7.143, 22.916], [1.168, 0.148, 22.911], [10.554, 0.114, 19.357], [6.736, 5.387, 18.674], [5.339, 6.988, 19.263], [10.299, 0.143, 21.436], [7.659, 3.32, 12.556], [3.886, 6.944, 15.648], [3.602, 4.152, 15.692], [5.348, 5.28, 14.16], [8.492, 5.112, 13.518], [1.727, 2.84, 14.89], [4.125, 1.604, 11.607], [4.423, 4.14, 13.068], [2.863, 8.92, 14.889], [0.002, 0.752, 12.357], [8.125, 9.455, 12.858], [9.061, 5.076, 15.18], [9.352, 7.477, 13.172], [1.617, 0.641, 14.506], [2.559, 3.529, 19.148], [6.539, 0.648, 15.385], [7.27, 2.246, 14.303], [3.451, 2.637, 13.421], [4.316, -0.067, 15.53], [7.822, 3.68, 19.023]]}, "run_times": ["melt and quench of 2 cells with the learned potential PET-MAD, 64 runs (164 atoms): 2,820 to 4,438 s each on 4 vCPUs (AMD EPYC, Intel Xeon).", "r²SCAN relaxation in VASP, 128 runs (164 atoms): 998 to 4,667 s each on 16 vCPUs (AMD EPYC, Intel Xeon).", "HSE06 single point in VASP, 4 runs (164 atoms): 1,735 to 1,908 s each on 16 vCPUs (AMD EPYC, Intel Xeon)."]}